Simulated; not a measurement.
{"formula": "Mg2GeI6", "space_group": "P-31m", "property": "Bader charges", "method": {"name": "r²SCAN+rVV10, with Bader's analysis of the density", "program": "our DFT code", "known_error": "In our tests on over 100 crystals, our DFT code's and VASP's mean charges of an element differed by 0.01 e in the median, and by about 0.3 e at most, in perchlorates, where our DFT code's match a calculation with all the electrons."}, "notes": ["A Bader charge is not an oxidation state: in a salt it's usually smaller, and in an alloy it also counts how the atoms share the space.", "Our own script averages the atoms' charges, and gives any maximum of the density on a bond between two like atoms of a non-metal or metalloid to those atoms.", "The values leave out spin–orbit coupling.", "The remaining notes are on the crystal's structure and ground state.", "The gap of a halide in r²SCAN+rVV10 is typically 25 to 35% too narrow, by our tests."], "values": {"mean_charges_e": {"Mg": 1.68, "Ge": 0.76, "I": -0.68}, "mean_basin_volumes_Å3": {"Mg": 6.5, "Ge": 19.0, "I": 46.7}}, "structure": {"cell": {"a": 7.251, "c": 6.878}, "sites": [["Mg", "2c", "1/3", "2/3", 0], ["Ge", "1a", 0, 0, 0], ["I", "6k", 0.3407, 0, 0.2454]], "relaxed_in": "r²SCAN+rVV10", "starting_structure": "a calculated one from the Alexandria database"}, "ground_state": {"method": "r²SCAN+rVV10", "program": "our DFT code", "energy_above_hull_meV_per_atom": 2, "magnetic_order": "none"}, "run_times": {"this_property": ["Our DFT code, r²SCAN+rVV10 single point with Bader charges (9 atoms, 150 k-points): 39 s on 4 vCPUs (Intel Xeon)."]}}